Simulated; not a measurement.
{"formula": "YVMnSi2", "space_group": "I-4m2", "property": "plasma frequency and Fermi velocity", "method": {"name": "r²SCAN", "program": "The DFT code and BoltzTraP2 26.3.1", "known_error": "In our tests on 28 metals, its plasma frequencies missed the measured ones by 13% in the median and were mostly too high, most of all in the magnets Fe and FeSn, at 1.7 and 2.6 times the measured."}, "notes": ["BoltzTraP2 interpolated the bands from 1391 irreducible k-points. The sums over the Fermi surface are at 300 K, without spin–orbit coupling. The plasma frequency is Drude's, unscreened. All electrons are taken to have one mean free path λ, which isn't calculated. Correlations that make electrons heavier are left out.", "These are the figures of the magnetic order that is given, and can change much with that order.", "The remaining notes are on the crystal's structure and ground state.", "r²SCAN can give a metal moments that are too large, or that the real one lacks, and can choose the wrong order."], "values": {"plasma_frequency_eV": 2.25, "rms_fermi_velocity_1e5_m_per_s": 2.58, "resistivity_times_mean_free_path_1e-16_ohm_m2": 28.9, "lowest_plasma_frequency_eV": 2.22, "highest_plasma_frequency_eV": 2.26, "resistivity_times_mean_free_path_along_best_axis_1e-16_ohm_m2": 28.3, "resistivity_times_mean_free_path_along_worst_axis_1e-16_ohm_m2": 30.1, "spin_polarisation_of_current_percent": 2}, "structure": {"cell": {"a": 3.959, "c": 10.742}, "sites": [["Y", "2a", 0, 0, 0], ["V", "2c", 0, 0.5, 0.25], ["Mn", "2d", 0, 0.5, 0.75], ["Si", "4e", 0, 0, 0.3886]], "relaxed_in": "r²SCAN", "starting_structure": "a calculated one from the Alexandria database"}, "ground_state": {"method": "r²SCAN", "program": "dft", "energy_above_hull_meV_per_atom": 18, "magnetic_order": "ferrimagnetic"}, "notes_on_the_results": {"notes": ["The plasma frequency is 2.26 eV in the ab plane and 2.22 along c, with a root mean square of 2.25.", "The resistivity times λ is 28.3 × 10⁻¹⁶ Ω m² in the ab plane and 30.1 along c, with a harmonic mean of 28.9.", "The mean plasma frequency is 1.60 eV for the majority spin and 1.57 eV for the minority spin, which add in squares. In these sums the two spins have 0.15 and 0.34 states per eV and atom, with root-mean-square velocities of 3.34 and 2.17 × 10⁵ m/s. With one relaxation time, the current's spin polarisation is 2%, in favour of the majority spin."]}, "run_times": {"this_property": ["r²SCAN single point with band energies (5 atoms, 972 k-points, bands at 89 k-points, spin-polarised): 19 s on 4 vCPUs (AMD EPYC).", "r²SCAN single point with band energies, 6 runs (5 atoms, 972 k-points, spin-polarised): from 14 s (bands at 210 k-points) to 23 s (bands at 1,391 k-points) on 16 vCPUs (AMD EPYC), summing to 1.7 min.", "BoltzTraP2, band interpolation and Boltzmann transport, 4 runs (5 atoms): from 3 s (5 bands, 89 irreducible k-points) to 14 s (7 bands, 1,391 irreducible k-points) on 4 vCPUs (AMD EPYC), summing to 27 s.", "Together these used 30 vCPU-minutes."]}}